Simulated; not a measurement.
{"formula": "Ba7SrTi8O24", "space_group": "I4mm", "property": "Pockels effect", "method": {"name": "r²SCAN perturbation theory for χ⁽²⁾, the Raman tensors, the Born charges and the vibrations at Γ, in a clamped cell at 0 K and at low optical frequency", "program": "The DFT code, with our own scripts for combining those by Veithen, Gonze and Ghosez's formula", "known_error": "In our tests of χ⁽²⁾, from which the electrons' part follows, on 17 crystals with gaps over 1.5 eV in r²SCAN, a main entry was typically 15% from the one measured with infrared light and at worst 3 times it, in NaNO₂, and small entries were far rougher."}, "notes": ["The electrons' response keeps r²SCAN's own gap, which is about 2.2 eV on its k-mesh, though a mesh can miss the band edges. The electrons' part of r doesn't rest on the vibrations, and is given for its own best directions.", "But for a few atoms, the crystal's cell is nearly 8 copies of a smaller one. The smaller cell's bands and phonon branches are folded into this one's zone, so a gap may be direct, or a state or mode lie at Γ, only by that folding.", "The remaining notes are on the crystal's structure and ground state.", "The gap in r²SCAN is typically 20 to 30% too narrow, by our tests."], "values": {"largest_r_pm_per_V": null, "largest_n3r_pm_per_V": null, "largest_n3r_over_the_permittivity_along_the_field_pm_per_V": null, "largest_electrons_part_pm_per_V": 2.07, "refractive_indices_for_light_polarised": {"across c": 2.384, "along c": 2.242}}, "structure": {"cell": {"a": 7.928, "c": 16.353}, "sites": [["Ba", "2a", 0, 0, 0], ["Ba", "2a", 0, 0, 0.2486], ["Ba", "2a", 0, 0, 0.4981], ["Ba", "4b", 0, 0.5, 0.2488], ["Ba", "4b", 0, 0.5, 0.499], ["Sr", "2a", 0, 0, 0.7528], ["Ti", "8c", 0.2482, 0.2482, 0.6292], ["Ti", "8c", 0.2489, 0.2489, 0.8774], ["O", "8c", 0.2455, 0.2455, 0.7406], ["O", "8c", 0.2494, 0.2494, 0.9894], ["O", "8d", 0.2466, 0, 0.8671], ["O", "8d", 0.2481, 0, 0.6189], ["O", "8d", 0.251, 0, 0.1201], ["O", "8d", 0.2511, 0, 0.3679]], "relaxed_in": "r²SCAN", "starting_structure": "an ordered model of a disordered alloy, made by putting other elements into a structure from the Materials Project or the Crystallography Open Database and relaxing it with the learned potential PET-OMat"}, "ground_state": {"method": "r²SCAN", "program": "dft", "energy_above_hull_meV_per_atom": 4, "magnetic_order": "none"}, "notes_on_the_results": {"notes": ["No r is given. A vibration at Γ is imaginary, at 118i cm⁻¹, so in r²SCAN the crystal would distort, unless zero-point motion or heat holds it. The ions' response is given only at a minimum. That vibration's kinetic energy is 55% O and 45% Ti. Moving the atoms along the vibration at 118i cm⁻¹ would lower the space group to Cm, or further, depending on how its components are combined."]}, "run_times": {"this_property": ["r²SCAN DFPT Raman tensors and χ⁽²⁾ with their ground state (40 atoms, 3×3×3 k-mesh, further k-points of its own for the field's response): 4.2 min on 16 vCPUs (AMD EPYC).", "r²SCAN DFPT Γ-point phonons, permittivity and Born charges with their ground state (40 atoms, 32 k-points, further k-points of its own for the field's response): 7.0 min on 16 vCPUs (AMD EPYC).", "Together these used 3.0 vCPU-hours."]}}